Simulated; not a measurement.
{"material": "amorphous Sc₀.₆B₀.₄O₁.₅ on GaN", "family": "amorphous insulators on GaN and silicon carbide", "design": {"channel": "GaN", "host": "Sc", "guest": "B", "share": 0.4, "nitrogen": 0}, "what": "one periodic stack of amorphous Sc₀.₆B₀.₄O₁.₅ and GaN(0001), with two interfaces", "formula": "Ga120Sc30B20H18N120O84", "method": "Quenched from the melt with the learned potential PET-MAD, and partly relaxed in r²SCAN with the channel's inner planes held. The barriers use this stack's line-up, HSE06 edges for the channel, and dielectric-dependent PBE0 edges for the vibrating glass. The channel is two mirrored halves, whose backs are capped with hydrogen and face each other across a gap.", "check_against_measurements": {"summary": "Barriers for holes were compared with 18 photoemission values from three groups, mostly of simple oxides on GaN. A change of insulator within one group's values was 0.63 eV off, against 1.03 eV for predicting no change, but among the metal oxides alone it was hardly better than predicting no change. Barriers for electrons failed the same check (1.6 eV off, no better than no change), and oxynitrides, the interface's own dipole and the other properties are unchecked.", "properties": {"barrier for holes": {"bar": "missed, with an error in a change of 0.63 eV, where 0.5 was allowed and predicting no change gives 1.03", "least_change_taken_as_resolved": "0.65 eV"}}, "failed": {"barrier for electrons": "an error in a change of 1.63 eV, against a bar of 0.50 and 1.60 for predicting no change"}}, "known_limit": "Against 12 measured cases on GaN and SiC, ten of this method's conduction edges were within about 0.8 eV, as often high as low. MgO's was about 3 eV too low, and that of an oxide of Al and Ti 1.5 eV too high. So a change in the barrier for electrons between insulators was no better than predicting none.", "caveats": ["By our own rule, a cell is partly crystallised if its cations' strongest Bragg peak is over half a perfect crystal's. Glassy ones have 0.15 to 0.4 of it, and some lie between.", "The hybrid's gaps of these glasses can miss those of real films by about 2 eV either way. Silica's is 9.9 eV against a measured 8.9 (Afanas'ev and Stesmans, 2000), and MgO's barriers on GaN are 2.3 eV for holes and 0.1 for electrons, against a measured 1.2 and 2.8 (Supardan and colleagues, 2019)."], "quench_ps": 13.8, "partly_crystallised": false, "strongest_bragg_peak_of_the_cations": 0.173, "barriers_ev": {"electrons": 3.769, "holes": 0.079}, "r2scan_gap_at_one_k_point_ev": 1.151, "largest_force_left_ev_angstrom": 0.369, "structure_from_learned_potential": {"lattice_angstrom": [[9.567, 5.524, 0.0], [-9.567, 5.524, 0.0], [0.0, 0.0, 50.924]], "sites_fractional": [["Ga", 0.0029, 0.5008, 0.5447], ["Ga", 0.1647, 0.8301, 0.5496], ["Ga", 0.0011, 0.9991, 0.5514], ["Ga", 0.1735, 0.3297, 0.5523], ["Ga", 0.3406, 0.6679, 0.5515], ["Ga", 0.3316, 0.1663, 0.5521], ["Ga", 0.5088, 0.5045, 0.5502], ["Ga", 0.6705, 0.8372, 0.5527], ["Ga", 0.4936, 0.9954, 0.5492], ["Ga", 0.664, 0.3279, 0.5507], ["Ga", 0.835, 0.6713, 0.5498], ["Ga", 0.8258, 0.16, 0.5524], ["N", 0.1722, 0.6646, 0.5374], ["N", 0.3281, 0.0003, 0.5377], ["N", 0.1658, 0.1646, 0.5382], ["N", 0.3368, 0.4986, 0.5394], ["N", 0.5035, 0.8328, 0.5379], ["N", 0.5009, 0.3336, 0.5389], ["N", 0.6701, 0.6718, 0.5375], ["N", 0.8356, 0.001, 0.5386], ["N", 0.6645, 0.1643, 0.5378], ["N", 0.8331, 0.4989, 0.539], ["N", 0.0, 0.8332, 0.5376], ["N", 0.0014, 0.3301, 0.541], ["Ga", 0.1694, 0.6682, 0.499], ["Ga", 0.3328, 0.0009, 0.4997], ["Ga", 0.1665, 0.1658, 0.5002], ["Ga", 0.3338, 0.4999, 0.5004], ["Ga", 0.5013, 0.8332, 0.5], ["Ga", 0.4994, 0.3329, 0.5002], ["Ga", 0.6668, 0.6683, 0.4997], ["Ga", 0.8332, 0.9993, 0.5004], ["Ga", 0.6666, 0.1661, 0.4998], ["Ga", 0.8315, 0.4998, 0.4994], ["Ga", 1.0, 0.834, 0.4996], ["Ga", 0.0001, 0.3303, 0.5001], ["N", 0.0, 0.5, 0.4874], ["N", 0.1667, 0.8333, 0.4874], ["N", 0.0, 0.0, 0.4874], ["N", 0.1667, 0.3333, 0.4874], ["N", 0.3333, 0.6667, 0.4874], ["N", 0.3333, 0.1667, 0.4874], ["N", 0.5, 0.5, 0.4874], ["N", 0.6667, 0.8333, 0.4874], ["N", 0.5, 0.0, 0.4874], ["N", 0.6667, 0.3333, 0.4874], ["N", 0.8333, 0.6667, 0.4874], ["N", 0.8333, 0.1667, 0.4874], ["Ga", 0.0, 0.5, 0.449], ["Ga", 0.1667, 0.8333, 0.449], ["Ga", 0.0, 0.0, 0.449], ["Ga", 0.1667, 0.3333, 0.449], ["Ga", 0.3333, 0.6667, 0.449], ["Ga", 0.3333, 0.1667, 0.449], ["Ga", 0.5, 0.5, 0.449], ["Ga", 0.6667, 0.8333, 0.449], ["Ga", 0.5, 0.0, 0.449], ["Ga", 0.6667, 0.3333, 0.449], ["Ga", 0.8333, 0.6667, 0.449], ["Ga", 0.8333, 0.1667, 0.449], ["N", 0.1667, 0.6667, 0.4364], ["N", 0.3333, 1.0, 0.4364], ["N", 0.1667, 0.1667, 0.4364], ["N", 0.3333, 0.5, 0.4364], ["N", 0.5, 0.8333, 0.4364], ["N", 0.5, 0.3333, 0.4364], ["N", 0.6667, 0.6667, 0.4364], ["N", 0.8333, 1.0, 0.4364], ["N", 0.6667, 0.1667, 0.4364], ["N", 0.8333, 0.5, 0.4364], ["N", 0.0, 0.8333, 0.4364], ["N", 1.0, 0.3333, 0.4364], ["Ga", 0.1667, 0.6667, 0.398], ["Ga", 0.3333, 1.0, 0.398], ["Ga", 0.1667, 0.1667, 0.398], ["Ga", 0.3333, 0.5, 0.398], ["Ga", 0.5, 0.8333, 0.398], ["Ga", 0.5, 0.3333, 0.398], ["Ga", 0.6667, 0.6667, 0.398], ["Ga", 0.8333, 1.0, 0.398], ["Ga", 0.6667, 0.1667, 0.398], ["Ga", 0.8333, 0.5, 0.398], ["Ga", 0.0, 0.8333, 0.398], ["Ga", 1.0, 0.3333, 0.398], ["N", 0.0, 0.5, 0.3854], ["N", 0.1667, 0.8333, 0.3854], ["N", 0.0, 0.0, 0.3854], ["N", 0.1667, 0.3333, 0.3854], ["N", 0.3333, 0.6667, 0.3854], ["N", 0.3333, 0.1667, 0.3854], ["N", 0.5, 0.5, 0.3854], ["N", 0.6667, 0.8333, 0.3854], ["N", 0.5, 0.0, 0.3854], ["N", 0.6667, 0.3333, 0.3854], ["N", 0.8333, 0.6667, 0.3854], ["N", 0.8333, 0.1667, 0.3854], ["Ga", 0.0, 0.5, 0.347], ["Ga", 0.1667, 0.8333, 0.347], ["Ga", 0.0, 0.0, 0.347], ["Ga", 0.1667, 0.3333, 0.347], ["Ga", 0.3333, 0.6667, 0.347], ["Ga", 0.3333, 0.1667, 0.347], ["Ga", 0.5, 0.5, 0.347], ["Ga", 0.6667, 0.8333, 0.347], ["Ga", 0.5, 0.0, 0.347], ["Ga", 0.6667, 0.3333, 0.347], ["Ga", 0.8333, 0.6667, 0.347], ["Ga", 0.8333, 0.1667, 0.347], ["N", 0.1667, 0.6667, 0.3344], ["N", 0.3333, 1.0, 0.3344], ["N", 0.1667, 0.1667, 0.3344], ["N", 0.3333, 0.5, 0.3344], ["N", 0.5, 0.8333, 0.3344], ["N", 0.5, 0.3333, 0.3344], ["N", 0.6667, 0.6667, 0.3344], ["N", 0.8333, 1.0, 0.3344], ["N", 0.6667, 0.1667, 0.3344], ["N", 0.8333, 0.5, 0.3344], ["N", 0.0, 0.8333, 0.3344], ["N", 1.0, 0.3333, 0.3344], ["H", 0.3333, 1.0, 0.3144], ["H", 0.1667, 0.1667, 0.3144], ["H", 0.3333, 0.5, 0.3144], ["H", 0.5, 0.8333, 0.3144], ["H", 0.6667, 0.6667, 0.3144], ["H", 0.6667, 0.1667, 0.3144], ["H", 0.8333, 0.5, 0.3144], ["H", 0.0, 0.8333, 0.3144], ["H", 1.0, 0.3333, 0.3144], ["Ga", 0.0014, 0.5033, 0.003], ["Ga", 0.1665, 0.8359, 0.9998], ["Ga", 0.0029, 0.9966, 0.0019], ["Ga", 0.1641, 0.3336, 0.9994], ["Ga", 0.334, 0.6673, 0.9972], ["Ga", 0.3371, 0.1681, 0.9983], ["Ga", 0.5029, 0.5004, 0.9998], ["Ga", 0.6635, 0.8247, 0.0023], ["Ga", 0.4969, 0.9975, 0.9977], ["Ga", 0.671, 0.334, 0.0005], ["Ga", 0.8325, 0.6621, 0.0012], ["Ga", 0.837, 0.1639, 0.0027], ["N", 0.171, 0.6707, 0.0121], ["N", 0.3348, 0.0003, 0.0124], ["N", 0.1681, 0.1688, 0.0118], ["N", 0.3323, 0.4995, 0.0112], ["N", 0.499, 0.8321, 0.0116], ["N", 0.5038, 0.3345, 0.0119], ["N", 0.6681, 0.6633, 0.0139], ["N", 0.8325, 0.9935, 0.013], ["N", 0.6661, 0.1624, 0.0115], ["N", 0.8336, 0.4977, 0.015], ["N", 0.9985, 0.8288, 0.0135], ["N", 0.9999, 0.3346, 0.0137], ["Ga", 0.1685, 0.6683, 0.0508], ["Ga", 0.3339, 0.0003, 0.0505], ["Ga", 0.1679, 0.1678, 0.0506], ["Ga", 0.3333, 0.5005, 0.0501], ["Ga", 0.4989, 0.8333, 0.0504], ["Ga", 0.5005, 0.3336, 0.0505], ["Ga", 0.667, 0.6657, 0.0517], ["Ga", 0.8332, 0.9985, 0.0516], ["Ga", 0.6656, 0.1658, 0.0506], ["Ga", 0.833, 0.4996, 0.0521], ["Ga", 0.9999, 0.832, 0.0514], ["Ga", 0.0007, 0.3339, 0.0517], ["N", 0.0, 0.5, 0.0636], ["N", 0.1667, 0.8333, 0.0636], ["N", 0.0, 0.0, 0.0636], ["N", 0.1667, 0.3333, 0.0636], ["N", 0.3333, 0.6667, 0.0636], ["N", 0.3333, 0.1667, 0.0636], ["N", 0.5, 0.5, 0.0636], ["N", 0.6667, 0.8333, 0.0636], ["N", 0.5, 0.0, 0.0636], ["N", 0.6667, 0.3333, 0.0636], ["N", 0.8333, 0.6667, 0.0636], ["N", 0.8333, 0.1667, 0.0636], ["Ga", 0.0, 0.5, 0.102], ["Ga", 0.1667, 0.8333, 0.102], ["Ga", 0.0, 0.0, 0.102], ["Ga", 0.1667, 0.3333, 0.102], ["Ga", 0.3333, 0.6667, 0.102], ["Ga", 0.3333, 0.1667, 0.102], ["Ga", 0.5, 0.5, 0.102], ["Ga", 0.6667, 0.8333, 0.102], ["Ga", 0.5, 0.0, 0.102], ["Ga", 0.6667, 0.3333, 0.102], ["Ga", 0.8333, 0.6667, 0.102], ["Ga", 0.8333, 0.1667, 0.102], ["N", 0.1667, 0.6667, 0.1146], ["N", 0.3333, 1.0, 0.1146], ["N", 0.1667, 0.1667, 0.1146], ["N", 0.3333, 0.5, 0.1146], ["N", 0.5, 0.8333, 0.1146], ["N", 0.5, 0.3333, 0.1146], ["N", 0.6667, 0.6667, 0.1146], ["N", 0.8333, 1.0, 0.1146], ["N", 0.6667, 0.1667, 0.1146], ["N", 0.8333, 0.5, 0.1146], ["N", 0.0, 0.8333, 0.1146], ["N", 1.0, 0.3333, 0.1146], ["Ga", 0.1667, 0.6667, 0.153], ["Ga", 0.3333, 1.0, 0.153], ["Ga", 0.1667, 0.1667, 0.153], ["Ga", 0.3333, 0.5, 0.153], ["Ga", 0.5, 0.8333, 0.153], ["Ga", 0.5, 0.3333, 0.153], ["Ga", 0.6667, 0.6667, 0.153], ["Ga", 0.8333, 1.0, 0.153], ["Ga", 0.6667, 0.1667, 0.153], ["Ga", 0.8333, 0.5, 0.153], ["Ga", 0.0, 0.8333, 0.153], ["Ga", 1.0, 0.3333, 0.153], ["N", 0.0, 0.5, 0.1656], ["N", 0.1667, 0.8333, 0.1656], ["N", 0.0, 0.0, 0.1656], ["N", 0.1667, 0.3333, 0.1656], ["N", 0.3333, 0.6667, 0.1656], ["N", 0.3333, 0.1667, 0.1656], ["N", 0.5, 0.5, 0.1656], ["N", 0.6667, 0.8333, 0.1656], ["N", 0.5, 0.0, 0.1656], ["N", 0.6667, 0.3333, 0.1656], ["N", 0.8333, 0.6667, 0.1656], ["N", 0.8333, 0.1667, 0.1656], ["Ga", 0.0, 0.5, 0.204], ["Ga", 0.1667, 0.8333, 0.204], ["Ga", 0.0, 0.0, 0.204], ["Ga", 0.1667, 0.3333, 0.204], ["Ga", 0.3333, 0.6667, 0.204], ["Ga", 0.3333, 0.1667, 0.204], ["Ga", 0.5, 0.5, 0.204], ["Ga", 0.6667, 0.8333, 0.204], ["Ga", 0.5, 0.0, 0.204], ["Ga", 0.6667, 0.3333, 0.204], ["Ga", 0.8333, 0.6667, 0.204], ["Ga", 0.8333, 0.1667, 0.204], ["N", 0.1667, 0.6667, 0.2166], ["N", 0.3333, 1.0, 0.2166], ["N", 0.1667, 0.1667, 0.2166], ["N", 0.3333, 0.5, 0.2166], ["N", 0.5, 0.8333, 0.2166], ["N", 0.5, 0.3333, 0.2166], ["N", 0.6667, 0.6667, 0.2166], ["N", 0.8333, 1.0, 0.2166], ["N", 0.6667, 0.1667, 0.2166], ["N", 0.8333, 0.5, 0.2166], ["N", 0.0, 0.8333, 0.2166], ["N", 1.0, 0.3333, 0.2166], ["H", 0.3333, 1.0, 0.2366], ["H", 0.1667, 0.1667, 0.2366], ["H", 0.3333, 0.5, 0.2366], ["H", 0.5, 0.8333, 0.2366], ["H", 0.6667, 0.6667, 0.2366], ["H", 0.6667, 0.1667, 0.2366], ["H", 0.8333, 0.5, 0.2366], ["H", 0.0, 0.8333, 0.2366], ["H", 1.0, 0.3333, 0.2366], ["Sc", 0.9935, 0.5602, 0.6595], ["Sc", 0.8149, 0.2983, 0.7438], ["B", 0.7507, 0.0038, 0.7215], ["O", 0.2992, 0.2811, 0.709], ["O", 0.2533, 0.2464, 0.6285], ["O", 0.1777, 0.5993, 0.6338], ["O", 0.7991, 0.7368, 0.6747], ["O", 0.6492, 0.231, 0.7701], ["O", 0.9584, 0.2825, 0.7634], ["O", 0.6914, 0.0025, 0.9293], ["O", 0.1599, 0.1791, 0.7514], ["O", 0.2017, 0.3173, 0.5883], ["O", 0.5718, 0.4051, 0.7753], ["B", 0.8583, 0.8804, 0.7848], ["B", 0.3439, 0.5162, 0.7927], ["B", 0.3631, 0.6232, 0.8409], ["Sc", 0.3707, 0.3334, 0.749], ["O", 0.7429, 0.3617, 0.9654], ["O", 0.4611, 0.9332, 0.6322], ["O", 0.5298, 0.0846, 0.6755], ["Sc", 0.5211, 0.7167, 0.7072], ["O", 0.3554, 0.6758, 0.5876], ["Sc", 0.5108, 0.0248, 0.7536], ["Sc", 0.7007, 0.1836, 0.9384], ["Sc", 0.5839, 0.7158, 0.8859], ["O", 0.9867, 0.5341, 0.9663], ["O", 0.139, 0.9892, 0.9276], ["O", 0.6834, 0.4802, 0.6168], ["Sc", 0.6465, 0.5288, 0.6913], ["O", 0.3867, 0.7063, 0.7345], ["O", 0.4523, 0.9738, 0.5839], ["O", 0.1623, 0.8761, 0.9643], ["O", 0.8798, 0.0172, 0.7259], ["O", 0.5505, 0.7644, 0.6442], ["B", 0.6929, 0.5634, 0.5958], ["Sc", 0.4691, 0.1865, 0.7079], ["Sc", 0.3432, 0.3265, 0.6687], ["O", 0.7871, 0.1245, 0.5874], ["O", 0.2911, 0.6861, 0.8486], ["O", 0.5664, 0.5428, 0.5862], ["O", 0.4727, 0.8148, 0.8981], ["Sc", 0.6093, 0.0919, 0.6077], ["O", 0.1189, 0.3485, 0.9638], ["O", 0.5188, 0.5353, 0.9647], ["O", 0.3755, 0.5118, 0.6308], ["O", 0.6749, 0.2597, 0.7119], ["Sc", 0.5892, 0.9383, 0.6635], ["O", 0.4483, 0.8471, 0.7727], ["O", 0.6787, 0.8404, 0.5892], ["O", 0.941, 0.7008, 0.6424], ["O", 0.6226, 0.2524, 0.6308], ["B", 0.4178, 0.7254, 0.7615], ["Sc", 0.865, 0.8374, 0.7098], ["O", 0.8821, 0.8712, 0.6345], ["O", 0.8808, 0.1523, 0.9671], ["O", 0.5288, 0.3378, 0.6753], ["O", 0.9957, 0.9834, 0.5876], ["O", 0.3843, 0.9768, 0.7234], ["O", 0.8184, 0.6092, 0.9662], ["O", 0.564, 0.4349, 0.7261], ["O", 0.2782, 0.3802, 0.784], ["O", 0.8152, 0.4966, 0.6792], ["Sc", 0.3393, 0.6172, 0.6597], ["O", 0.1679, 0.8536, 0.6858], ["O", 0.0334, 0.3194, 0.7056], ["O", 0.0053, 0.9732, 0.9653], ["O", 0.0191, 0.8334, 0.8907], ["O", 0.8213, 0.6587, 0.5865], ["Sc", 0.501, 0.8334, 0.9363], ["Sc", 0.1395, 0.533, 0.9415], ["Sc", 0.0882, 0.1753, 0.7164], ["Sc", 0.6957, 0.2913, 0.6712], ["O", 0.9443, 0.3202, 0.9335], ["O", 0.4368, 0.1885, 0.7534], ["B", 0.1113, 0.4172, 0.6878], ["Sc", 0.8513, 0.0017, 0.6091], ["Sc", 0.8279, 0.9596, 0.9442], ["O", 0.1757, 0.6089, 0.9084], ["O", 0.8572, 0.5047, 0.7491], ["O", 0.4648, 0.6239, 0.8567], ["B", 0.5784, 0.6558, 0.952], ["O", 0.8732, 0.8949, 0.9144], ["O", 0.3996, 0.7902, 0.683], ["O", 0.3263, 0.6772, 0.9609], ["O", 0.8901, 0.3343, 0.6521], ["O", 0.208, 0.9033, 0.6285], ["O", 0.3289, 0.5487, 0.8175], ["B", 0.8697, 0.7668, 0.6513], ["O", 0.6951, 0.0576, 0.7382], ["O", 0.0977, 0.6689, 0.7367], ["B", 0.6503, 0.3456, 0.6115], ["Sc", 0.2585, 0.7734, 0.7136], ["O", 0.6716, 0.6957, 0.7232], ["B", 0.1669, 0.9789, 0.6871], ["B", 0.9636, 0.6312, 0.739], ["O", 0.3243, 0.1845, 0.5878], ["Sc", 0.5119, 0.6763, 0.6093], ["O", 0.4629, 0.5515, 0.6838], ["B", 0.1357, 0.9074, 0.9057], ["B", 0.0997, 0.943, 0.9532], ["Sc", 0.2947, 0.8072, 0.6069], ["B", 0.8779, 0.2165, 0.6404], ["O", 0.6812, 0.9239, 0.6992], ["O", 0.911, 0.7186, 0.7323], ["O", 0.6532, 0.2963, 0.5866], ["O", 0.4234, 0.6154, 0.7736], ["O", 0.2838, 0.0949, 0.6768], ["Sc", 0.3388, 0.9612, 0.6591], ["O", 0.9351, 0.0066, 0.7915], ["O", 0.4992, 0.0008, 0.961], ["Sc", 0.3763, 0.0639, 0.9372], ["O", 0.5533, 0.1782, 0.92], ["Sc", 0.0291, 0.8395, 0.6101], ["Sc", 0.0672, 0.2187, 0.7795], ["Sc", 0.2838, 0.7543, 0.8837], ["B", 0.8467, 0.5038, 0.964], ["B", 0.2626, 0.243, 0.6018], ["O", 0.2593, 0.9128, 0.9018], ["O", 0.7763, 0.75, 0.8781], ["O", 0.7499, 0.0891, 0.6401], ["B", 0.8868, 0.8241, 0.8937], ["O", 0.1335, 0.5534, 0.6868], ["O", 0.353, 0.1747, 0.9635], ["Sc", 0.7096, 0.5768, 0.752], ["O", 0.5592, 0.6762, 0.9264], ["O", 0.1284, 0.7773, 0.5838], ["O", 0.7833, 0.754, 0.7783], ["O", 0.9817, 0.2102, 0.6276], ["O", 0.0616, 0.9934, 0.6972], ["Sc", 0.1728, 0.3943, 0.6244], ["B", 0.559, 0.2819, 0.7674], ["O", 0.656, 0.7936, 0.9651], ["O", 0.1855, 0.3903, 0.668], ["B", 0.9826, 0.2729, 0.9542]]}, "structure_after_r2scan": {"lattice_angstrom": [[9.567, 5.524, 0.0], [-9.567, 5.524, 0.0], [0.0, 0.0, 50.924]], "sites_fractional": [["Ga", 0.0025, 0.5009, 0.5458], ["Ga", 0.164, 0.8304, 0.5506], ["Ga", 0.9985, 0.9992, 0.5513], ["Ga", 0.1744, 0.3279, 0.5533], ["Ga", 0.3362, 0.6692, 0.5521], ["Ga", 0.3328, 0.1645, 0.5499], ["Ga", 0.5067, 0.5049, 0.5501], ["Ga", 0.6672, 0.8354, 0.5527], ["Ga", 0.4936, 0.9942, 0.55], ["Ga", 0.6629, 0.3286, 0.5514], ["Ga", 0.8335, 0.671, 0.5498], ["Ga", 0.8243, 0.1598, 0.5529], ["N", 0.1692, 0.6651, 0.5375], ["N", 0.3283, 0.9972, 0.5374], ["N", 0.165, 0.1638, 0.5379], ["N", 0.3345, 0.4986, 0.5397], ["N", 0.5013, 0.8316, 0.5379], ["N", 0.5017, 0.3352, 0.5383], ["N", 0.6689, 0.6713, 0.5373], ["N", 0.8328, 0.0005, 0.5385], ["N", 0.6633, 0.1654, 0.5382], ["N", 0.8325, 0.4985, 0.5391], ["N", 0.9993, 0.8334, 0.5378], ["N", 0.0021, 0.3301, 0.5415], ["Ga", 0.1691, 0.6683, 0.4994], ["Ga", 0.3328, 0.9998, 0.4998], ["Ga", 0.166, 0.1659, 0.5001], ["Ga", 0.3334, 0.5, 0.5009], ["Ga", 0.501, 0.8331, 0.5003], ["Ga", 0.5002, 0.3337, 0.5001], ["Ga", 0.6668, 0.6684, 0.4998], ["Ga", 0.8327, 0.9992, 0.5006], ["Ga", 0.6661, 0.1661, 0.5003], ["Ga", 0.8316, 0.4998, 0.4998], ["Ga", 0.0002, 0.8342, 0.5], ["Ga", 0.0003, 0.3304, 0.5007], ["N", 0.0, 0.5, 0.4874], ["N", 0.1667, 0.8333, 0.4874], ["N", 0.0, 0.0, 0.4874], ["N", 0.1667, 0.3333, 0.4874], ["N", 0.3333, 0.6667, 0.4874], ["N", 0.3333, 0.1667, 0.4874], ["N", 0.5, 0.5, 0.4874], ["N", 0.6667, 0.8333, 0.4874], ["N", 0.5, 0.0, 0.4874], ["N", 0.6667, 0.3333, 0.4874], ["N", 0.8333, 0.6667, 0.4874], ["N", 0.8333, 0.1667, 0.4874], ["Ga", 0.0, 0.5, 0.449], ["Ga", 0.1667, 0.8333, 0.449], ["Ga", 0.0, 0.0, 0.449], ["Ga", 0.1667, 0.3333, 0.449], ["Ga", 0.3333, 0.6667, 0.449], ["Ga", 0.3333, 0.1667, 0.449], ["Ga", 0.5, 0.5, 0.449], ["Ga", 0.6667, 0.8333, 0.449], ["Ga", 0.5, 0.0, 0.449], ["Ga", 0.6667, 0.3333, 0.449], ["Ga", 0.8333, 0.6667, 0.449], ["Ga", 0.8333, 0.1667, 0.449], ["N", 0.1667, 0.6667, 0.4364], ["N", 0.3333, 1.0, 0.4364], ["N", 0.1667, 0.1667, 0.4364], ["N", 0.3333, 0.5, 0.4364], ["N", 0.5, 0.8333, 0.4364], ["N", 0.5, 0.3333, 0.4364], ["N", 0.6667, 0.6667, 0.4364], ["N", 0.8333, 1.0, 0.4364], ["N", 0.6667, 0.1667, 0.4364], ["N", 0.8333, 0.5, 0.4364], ["N", 0.0, 0.8333, 0.4364], ["N", 1.0, 0.3333, 0.4364], ["Ga", 0.1667, 0.6667, 0.398], ["Ga", 0.3333, 1.0, 0.398], ["Ga", 0.1667, 0.1667, 0.398], ["Ga", 0.3333, 0.5, 0.398], ["Ga", 0.5, 0.8333, 0.398], ["Ga", 0.5, 0.3333, 0.398], ["Ga", 0.6667, 0.6667, 0.398], ["Ga", 0.8333, 1.0, 0.398], ["Ga", 0.6667, 0.1667, 0.398], ["Ga", 0.8333, 0.5, 0.398], ["Ga", 0.0, 0.8333, 0.398], ["Ga", 1.0, 0.3333, 0.398], ["N", 0.0, 0.5, 0.3854], ["N", 0.1667, 0.8333, 0.3854], ["N", 0.0, 0.0, 0.3854], ["N", 0.1667, 0.3333, 0.3854], ["N", 0.3333, 0.6667, 0.3854], ["N", 0.3333, 0.1667, 0.3854], ["N", 0.5, 0.5, 0.3854], ["N", 0.6667, 0.8333, 0.3854], ["N", 0.5, 0.0, 0.3854], ["N", 0.6667, 0.3333, 0.3854], ["N", 0.8333, 0.6667, 0.3854], ["N", 0.8333, 0.1667, 0.3854], ["Ga", 0.0, 0.5, 0.347], ["Ga", 0.1667, 0.8333, 0.347], ["Ga", 0.0, 0.0, 0.347], ["Ga", 0.1667, 0.3333, 0.347], ["Ga", 0.3333, 0.6667, 0.347], ["Ga", 0.3333, 0.1667, 0.347], ["Ga", 0.5, 0.5, 0.347], ["Ga", 0.6667, 0.8333, 0.347], ["Ga", 0.5, 0.0, 0.347], ["Ga", 0.6667, 0.3333, 0.347], ["Ga", 0.8333, 0.6667, 0.347], ["Ga", 0.8333, 0.1667, 0.347], ["N", 0.1667, 0.6667, 0.3344], ["N", 0.3333, 1.0, 0.3344], ["N", 0.1667, 0.1667, 0.3344], ["N", 0.3333, 0.5, 0.3344], ["N", 0.5, 0.8333, 0.3344], ["N", 0.5, 0.3333, 0.3344], ["N", 0.6667, 0.6667, 0.3344], ["N", 0.8333, 1.0, 0.3344], ["N", 0.6667, 0.1667, 0.3344], ["N", 0.8333, 0.5, 0.3344], ["N", 0.0, 0.8333, 0.3344], ["N", 1.0, 0.3333, 0.3344], ["H", 0.3333, 1.0, 0.3144], ["H", 0.1667, 0.1667, 0.3144], ["H", 0.3333, 0.5, 0.3144], ["H", 0.5, 0.8333, 0.3144], ["H", 0.6667, 0.6667, 0.3144], ["H", 0.6667, 0.1667, 0.3144], ["H", 0.8333, 0.5, 0.3144], ["H", 0.0, 0.8333, 0.3144], ["H", 1.0, 0.3333, 0.3144], ["Ga", 0.0008, 0.5047, 0.0029], ["Ga", 0.1651, 0.8385, 0.999], ["Ga", 0.0022, 0.9987, 0.0024], ["Ga", 0.1631, 0.3344, 0.9993], ["Ga", 0.3319, 0.668, 0.9973], ["Ga", 0.3364, 0.1701, 0.9983], ["Ga", 0.5017, 0.5015, 0.9992], ["Ga", 0.6615, 0.8253, 0.0022], ["Ga", 0.4958, 0.9991, 0.9977], ["Ga", 0.6701, 0.3346, 0.0003], ["Ga", 0.8313, 0.6626, 0.0012], ["Ga", 0.8359, 0.1659, 0.0026], ["N", 0.1696, 0.673, 0.0119], ["N", 0.3336, 0.0015, 0.0122], ["N", 0.1677, 0.1704, 0.0121], ["N", 0.3315, 0.5004, 0.0112], ["N", 0.4976, 0.8334, 0.0117], ["N", 0.5039, 0.3365, 0.0118], ["N", 0.667, 0.6642, 0.0138], ["N", 0.8311, 0.9949, 0.0129], ["N", 0.6652, 0.1637, 0.0116], ["N", 0.8328, 0.4984, 0.0149], ["N", 0.9976, 0.8299, 0.0134], ["N", 0.9995, 0.336, 0.0137], ["Ga", 0.1683, 0.6688, 0.0506], ["Ga", 0.3336, 0.0003, 0.0503], ["Ga", 0.1681, 0.1683, 0.0507], ["Ga", 0.3331, 0.5005, 0.05], ["Ga", 0.4985, 0.8335, 0.0504], ["Ga", 0.5005, 0.334, 0.0504], ["Ga", 0.6668, 0.6657, 0.0515], ["Ga", 0.8329, 0.9987, 0.0515], ["Ga", 0.6653, 0.1659, 0.0506], ["Ga", 0.8329, 0.4997, 0.0521], ["Ga", 0.9999, 0.832, 0.0513], ["Ga", 0.0007, 0.3342, 0.0517], ["N", 0.0, 0.5, 0.0636], ["N", 0.1667, 0.8333, 0.0636], ["N", 0.0, 0.0, 0.0636], ["N", 0.1667, 0.3333, 0.0636], ["N", 0.3333, 0.6667, 0.0636], ["N", 0.3333, 0.1667, 0.0636], ["N", 0.5, 0.5, 0.0636], ["N", 0.6667, 0.8333, 0.0636], ["N", 0.5, 0.0, 0.0636], ["N", 0.6667, 0.3333, 0.0636], ["N", 0.8333, 0.6667, 0.0636], ["N", 0.8333, 0.1667, 0.0636], ["Ga", 0.0, 0.5, 0.102], ["Ga", 0.1667, 0.8333, 0.102], ["Ga", 0.0, 0.0, 0.102], ["Ga", 0.1667, 0.3333, 0.102], ["Ga", 0.3333, 0.6667, 0.102], ["Ga", 0.3333, 0.1667, 0.102], ["Ga", 0.5, 0.5, 0.102], ["Ga", 0.6667, 0.8333, 0.102], ["Ga", 0.5, 0.0, 0.102], ["Ga", 0.6667, 0.3333, 0.102], ["Ga", 0.8333, 0.6667, 0.102], ["Ga", 0.8333, 0.1667, 0.102], ["N", 0.1667, 0.6667, 0.1146], ["N", 0.3333, 1.0, 0.1146], ["N", 0.1667, 0.1667, 0.1146], ["N", 0.3333, 0.5, 0.1146], ["N", 0.5, 0.8333, 0.1146], ["N", 0.5, 0.3333, 0.1146], ["N", 0.6667, 0.6667, 0.1146], ["N", 0.8333, 1.0, 0.1146], ["N", 0.6667, 0.1667, 0.1146], ["N", 0.8333, 0.5, 0.1146], ["N", 0.0, 0.8333, 0.1146], ["N", 1.0, 0.3333, 0.1146], ["Ga", 0.1667, 0.6667, 0.153], ["Ga", 0.3333, 1.0, 0.153], ["Ga", 0.1667, 0.1667, 0.153], ["Ga", 0.3333, 0.5, 0.153], ["Ga", 0.5, 0.8333, 0.153], ["Ga", 0.5, 0.3333, 0.153], ["Ga", 0.6667, 0.6667, 0.153], ["Ga", 0.8333, 1.0, 0.153], ["Ga", 0.6667, 0.1667, 0.153], ["Ga", 0.8333, 0.5, 0.153], ["Ga", 0.0, 0.8333, 0.153], ["Ga", 1.0, 0.3333, 0.153], ["N", 0.0, 0.5, 0.1656], ["N", 0.1667, 0.8333, 0.1656], ["N", 0.0, 0.0, 0.1656], ["N", 0.1667, 0.3333, 0.1656], ["N", 0.3333, 0.6667, 0.1656], ["N", 0.3333, 0.1667, 0.1656], ["N", 0.5, 0.5, 0.1656], ["N", 0.6667, 0.8333, 0.1656], ["N", 0.5, 0.0, 0.1656], ["N", 0.6667, 0.3333, 0.1656], ["N", 0.8333, 0.6667, 0.1656], ["N", 0.8333, 0.1667, 0.1656], ["Ga", 0.0, 0.5, 0.204], ["Ga", 0.1667, 0.8333, 0.204], ["Ga", 0.0, 0.0, 0.204], ["Ga", 0.1667, 0.3333, 0.204], ["Ga", 0.3333, 0.6667, 0.204], ["Ga", 0.3333, 0.1667, 0.204], ["Ga", 0.5, 0.5, 0.204], ["Ga", 0.6667, 0.8333, 0.204], ["Ga", 0.5, 0.0, 0.204], ["Ga", 0.6667, 0.3333, 0.204], ["Ga", 0.8333, 0.6667, 0.204], ["Ga", 0.8333, 0.1667, 0.204], ["N", 0.1667, 0.6667, 0.2166], ["N", 0.3333, 1.0, 0.2166], ["N", 0.1667, 0.1667, 0.2166], ["N", 0.3333, 0.5, 0.2166], ["N", 0.5, 0.8333, 0.2166], ["N", 0.5, 0.3333, 0.2166], ["N", 0.6667, 0.6667, 0.2166], ["N", 0.8333, 1.0, 0.2166], ["N", 0.6667, 0.1667, 0.2166], ["N", 0.8333, 0.5, 0.2166], ["N", 0.0, 0.8333, 0.2166], ["N", 1.0, 0.3333, 0.2166], ["H", 0.3333, 1.0, 0.2366], ["H", 0.1667, 0.1667, 0.2366], ["H", 0.3333, 0.5, 0.2366], ["H", 0.5, 0.8333, 0.2366], ["H", 0.6667, 0.6667, 0.2366], ["H", 0.6667, 0.1667, 0.2366], ["H", 0.8333, 0.5, 0.2366], ["H", 0.0, 0.8333, 0.2366], ["H", 1.0, 0.3333, 0.2366], ["Sc", 0.9939, 0.5664, 0.6574], ["Sc", 0.839, 0.3033, 0.7406], ["B", 0.7448, 0.0099, 0.7216], ["O", 0.2878, 0.3398, 0.7217], ["O", 0.2659, 0.2183, 0.6268], ["O", 0.1844, 0.656, 0.6367], ["O", 0.8113, 0.7561, 0.6757], ["O", 0.6819, 0.2527, 0.7703], ["O", 0.9915, 0.2634, 0.758], ["O", 0.6932, 0.0024, 0.9284], ["O", 0.1757, 0.1697, 0.76], ["O", 0.2061, 0.3004, 0.5887], ["O", 0.603, 0.4253, 0.7782], ["B", 0.8718, 0.8891, 0.7871], ["B", 0.3437, 0.5319, 0.795], ["B", 0.3581, 0.6456, 0.8416], ["Sc", 0.3779, 0.3389, 0.7562], ["O", 0.7419, 0.3615, 0.9653], ["O", 0.4468, 0.9727, 0.6344], ["O", 0.5176, 0.1022, 0.6776], ["Sc", 0.5254, 0.7293, 0.7103], ["O", 0.3403, 0.6796, 0.5875], ["Sc", 0.5273, 0.0398, 0.759], ["Sc", 0.7053, 0.186, 0.9374], ["Sc", 0.5819, 0.7388, 0.8859], ["O", 0.9851, 0.5336, 0.9662], ["O", 0.1331, 0.0039, 0.9278], ["O", 0.6752, 0.488, 0.6172], ["Sc", 0.6684, 0.5492, 0.6933], ["O", 0.4107, 0.7498, 0.7386], ["O", 0.4574, 0.9742, 0.5846], ["O", 0.1598, 0.8835, 0.9636], ["O", 0.8716, 0.0175, 0.7252], ["O", 0.506, 0.7783, 0.6405], ["B", 0.6853, 0.5681, 0.5957], ["Sc", 0.5012, 0.2053, 0.7119], ["Sc", 0.3559, 0.3644, 0.6855], ["O", 0.7816, 0.1263, 0.5876], ["O", 0.2857, 0.7079, 0.8499], ["O", 0.5574, 0.5424, 0.5858], ["O", 0.4628, 0.8266, 0.8996], ["Sc", 0.604, 0.1029, 0.6085], ["O", 0.1164, 0.3475, 0.9639], ["O", 0.5154, 0.5365, 0.9642], ["O", 0.3505, 0.5119, 0.6304], ["O", 0.7047, 0.2753, 0.7107], ["Sc", 0.5552, 0.9458, 0.6654], ["O", 0.4614, 0.8642, 0.7798], ["O", 0.6681, 0.8357, 0.5889], ["O", 0.9402, 0.7109, 0.6421], ["O", 0.5896, 0.2547, 0.6313], ["B", 0.4282, 0.7492, 0.7656], ["Sc", 0.8817, 0.8502, 0.7111], ["O", 0.8692, 0.8718, 0.634], ["O", 0.8736, 0.157, 0.9668], ["O", 0.5381, 0.3565, 0.6792], ["O", 0.986, 0.9866, 0.5872], ["O", 0.4091, 0.0048, 0.7279], ["O", 0.8168, 0.6087, 0.9664], ["O", 0.5764, 0.436, 0.7279], ["O", 0.2878, 0.3925, 0.789], ["O", 0.8171, 0.5073, 0.6777], ["Sc", 0.3196, 0.6224, 0.6595], ["O", 0.2046, 0.9081, 0.6862], ["O", 0.0075, 0.3115, 0.7059], ["O", 0.0051, 0.983, 0.966], ["O", 0.0199, 0.8633, 0.8891], ["O", 0.8138, 0.6605, 0.5861], ["Sc", 0.4961, 0.8381, 0.9372], ["Sc", 0.1376, 0.5354, 0.9411], ["Sc", 0.075, 0.1932, 0.7278], ["Sc", 0.6946, 0.3047, 0.6702], ["O", 0.9468, 0.3219, 0.9326], ["O", 0.4594, 0.2041, 0.7591], ["B", 0.0939, 0.404, 0.688], ["Sc", 0.8358, 0.9963, 0.6091], ["Sc", 0.8234, 0.9559, 0.945], ["O", 0.1649, 0.6204, 0.9092], ["O", 0.882, 0.5062, 0.7482], ["O", 0.464, 0.6497, 0.8568], ["B", 0.5706, 0.6571, 0.9514], ["O", 0.8569, 0.8545, 0.92], ["O", 0.3967, 0.7813, 0.6866], ["O", 0.3221, 0.6786, 0.9612], ["O", 0.8809, 0.3426, 0.6481], ["O", 0.1996, 0.9331, 0.6275], ["O", 0.3203, 0.5703, 0.8187], ["B", 0.8705, 0.7765, 0.6514], ["O", 0.7014, 0.0694, 0.7399], ["O", 0.1149, 0.6855, 0.7339], ["B", 0.6355, 0.352, 0.6122], ["Sc", 0.2825, 0.8162, 0.714], ["O", 0.6832, 0.7071, 0.7244], ["B", 0.1903, 0.0185, 0.6945], ["B", 0.9778, 0.6314, 0.7364], ["O", 0.3354, 0.1743, 0.5854], ["Sc", 0.4894, 0.6734, 0.6088], ["O", 0.4778, 0.5728, 0.685], ["B", 0.1325, 0.9276, 0.9054], ["B", 0.098, 0.9531, 0.9532], ["Sc", 0.2896, 0.821, 0.6111], ["B", 0.864, 0.2167, 0.6399], ["O", 0.6666, 0.9363, 0.6999], ["O", 0.9088, 0.702, 0.728], ["O", 0.6531, 0.3057, 0.5877], ["O", 0.4173, 0.6244, 0.775], ["O", 0.2962, 0.1482, 0.6857], ["Sc", 0.3462, 0.0603, 0.6526], ["O", 0.9364, 0.0118, 0.7964], ["O", 0.4978, 0.004, 0.961], ["Sc", 0.3769, 0.0729, 0.9367], ["O", 0.5556, 0.1821, 0.9201], ["Sc", 0.0209, 0.8446, 0.6097], ["Sc", 0.0825, 0.2188, 0.7852], ["Sc", 0.2755, 0.7692, 0.8847], ["B", 0.8451, 0.5037, 0.9641], ["B", 0.2708, 0.2264, 0.5999], ["O", 0.2562, 0.9321, 0.9019], ["O", 0.7797, 0.7952, 0.8767], ["O", 0.7319, 0.0947, 0.6406], ["B", 0.8823, 0.8363, 0.8944], ["O", 0.1173, 0.537, 0.6839], ["O", 0.3514, 0.1797, 0.9636], ["Sc", 0.7278, 0.5834, 0.752], ["O", 0.548, 0.679, 0.9262], ["O", 0.1253, 0.7822, 0.5847], ["O", 0.8091, 0.7678, 0.7777], ["O", 0.9666, 0.1987, 0.6291], ["O", 0.0845, 0.0147, 0.7085], ["Sc", 0.1772, 0.3361, 0.6293], ["B", 0.589, 0.3017, 0.7702], ["O", 0.6488, 0.7945, 0.9651], ["O", 0.1802, 0.3742, 0.6709], ["B", 0.9809, 0.2753, 0.954]]}, "definitions": "The barrier for holes is the channel's valence edge less the insulator's, and that for electrons is the insulator's conduction edge less the channel's. By our own rule, the glass's valence edge passes over one filled level for every 20 anions, which in oxides usually puts it 0.2 to 0.7 eV under the highest, and with nitrogen can put it further. Its conduction edge passes over up to as many empty levels that are spread over fewer than ten atoms.", "run_times": ["r²SCAN and HSE06 on the channel's crystal (4 atoms): 11 s on 16 vCPUs (Intel Xeon).", "melt, quench and vibrations of the glass with PET-MAD, 6 runs (115 atoms): 1,455 to 3,035 s each on 4 vCPUs (AMD EPYC, Intel Xeon).", "r²SCAN relaxation of the glass in the DFT code, 6 runs (115 atoms): 181 to 1,124 s each on 16 vCPUs (AMD EPYC, Intel Xeon).", "levels of the glass in the DFT code, once with HSE06 and twice with dielectric-dependent PBE0, 6 runs (115 atoms): 339 to 747 s each on 16 vCPUs (AMD EPYC, Intel Xeon).", "melt and quench of the insulator on the channel with PET-MAD, 10 runs (302 atoms): 718 to 1,752 s each on 16 vCPUs (AMD EPYC, Intel Xeon).", "r²SCAN relaxation of the stack in the DFT code, 10 runs (392 atoms): 630 to 1,550 s each on 16 vCPUs (Intel Xeon)."]}